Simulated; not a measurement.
{"formula": "Lu4AsS3", "space_group": "I4/mmm", "property": "orbital make-up of the electronic states", "method": {"name": "r²SCAN, with Löwdin's projections of the states", "program": "our DFT code", "known_error": "In our tests on 61 crystals, our DFT code and VASP agreed within 0.05 eV on a centre and 1 point on a share nine times in ten, but another choice of orbitals often changes a share by 10 to 60% of itself, and typically moves a centre by 0.1 eV, or by 0.3 for an early metal's d and 0.7 for a metal's p."}, "notes": ["Our DFT code projects the states on free atoms' orbitals, made orthogonal by Löwdin's method, and our own script averages over energy, so counts and shares are approximate.", "A shell's centre is the mean energy of the middle 80% of its filled states, over all its element's atoms, and its marks are the means around their 10% and 90% points. Its count includes its share of the bonds, so a formally empty shell has one too.", "Energies are from the Fermi level, and states are counted down to −12 eV, or −17 for Lu 5d, As 4s, As 4p and S 3p. A shell may have gaps between its marks, so its centre is a mean and needn't be a level. Weight in a distant band can pull a mark far out, and the centre too.", "Densities of states are of both spins, and are converged to about 5%, except beside narrow peaks and in dips. Those at the Fermi level are averaged over about 0.1 eV, so beside a steep edge they take in its tail.", "The rest of the states lies in shells that aren't named, such as most elements' outer s, or in no orbital, as between the atoms. Most metals' empty p shells aren't projected on, so their neighbours' counts and shares take in part of that weight.", "The d shell of Lu is wide enough to take in part of the neighbours' states, so its weight in the filled states and at the Fermi level can be too high.", "r²SCAN puts Lu's filled 4f levels too high, so their centre is too shallow.", "These states are calculated without spin–orbit coupling, which would split Lu 4f."], "structure": {"cell": {"a": 5.449, "c": 10.886}, "sites": [["Lu", "4c", 0, 0.5, 0], ["Lu", "4e", 0, 0, 0.2513], ["As", "2a", 0, 0, 0], ["S", "2b", 0, 0, 0.5], ["S", "4d", 0, 0.5, 0.25]], "relaxed_in": "r²SCAN", "starting_structure": "a calculated one from the Open Quantum Materials Database"}, "values": {"filled_shells": {"Lu 5d": {"electrons_per_atom": 2.3, "centre_eV": null, "lower_mark_eV": null, "upper_mark_eV": -0.5}, "Lu 4f": {"electrons_per_atom": 14.0, "centre_eV": -6.2, "lower_mark_eV": -6.4, "upper_mark_eV": -6.0}, "As 4s": {"electrons_per_atom": 1.4, "centre_eV": -12.28, "lower_mark_eV": -12.5, "upper_mark_eV": -10.9}, "As 4p": {"electrons_per_atom": 3.9, "centre_eV": -4.02, "lower_mark_eV": -6.2, "upper_mark_eV": -3.0}, "S 3p": {"electrons_per_atom": 4.6, "centre_eV": -5.97, "lower_mark_eV": -7.2, "upper_mark_eV": -4.6}}, "states_at_the_fermi_level_per_eV_per_atom": 0.36, "mean_states_per_eV_per_atom_in_ranges_from_the_fermi_level": {"−1.5 to 0 eV": 0.22, "−0.3 to 0 eV": 0.32, "0 to 0.3 eV": 0.39, "0 to 1.5 eV": 0.5}, "shares_at_the_fermi_level_percent": {"Lu 5d": 82, "S 3p": 7, "As 4p": 3, "the rest": 8}, "states_at_the_fermi_level_per_eV_per_atom_of_its_element": {"Lu 5d": 0.58, "Lu 4f": 0.002, "As 4s": 0.006, "As 4p": 0.093, "S 3p": 0.064}}, "ground_state": {"method": "r²SCAN", "program": "our DFT code", "energy_above_hull_meV_per_atom": 1, "magnetic_order": "none"}, "notes_on_the_results": {"notes": ["Part of Lu 5d lies far down, among the s bands, which pull its lower mark down to −12.9 eV, and can pull its centre too, which comes out at −4.82 eV, so neither is given as a value.", "Within 1.5 eV of the Fermi level the density of states, per eV and atom and averaged over about 0.1 eV, is highest (0.67) at +1.40 eV. Within 1.5 eV of the Fermi level it is lowest (0.11) at the lower end of that range."]}, "run_times": {"this_property": ["Our DFT code, r²SCAN single point with density of states (8 atoms, 7×7×7 k-mesh, 14×14×14 k-mesh for the density of states): 29 s on 16 vCPUs (Intel Xeon)."]}}